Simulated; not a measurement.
{"formula": "Cr3GeN", "space_group": "P-42_1m", "property": "phonon-limited electrical resistivity", "method": {"name": "An attempt at harmonic phonons and their coupling to the electrons by linear response in r²SCAN, without spin–orbit coupling, and then at the Boltzmann equation, whose result our own script scales to the converged plasma energy", "program": "dft", "known_error": "In our tests it gave 0.35 to 1.6 times the measured resistivities of 37 compounds, and typically 0.85 times."}, "notes": ["The DFT code relaxed the crystal again in r²SCAN, where its volume is 12.8% smaller, its cell's proportions change by 6% and its atoms move by up to 0.11 Å. Linear response gave its harmonic phonons and their coupling to the electrons, on a mesh that stands for a supercell 12 Å wide. The electrons' smearing of 0.4 eV, with which the phonons were calculated, can hide a weak charge-density wave. For the sums over the Fermi surface, the phonons and their coupling were interpolated onto a much denser mesh.", "Spin fluctuations are left out, and if they are strong here they would add to the resistivity.", "The remaining notes are on the crystal's structure and ground state.", "A real form can lie above another if it is made at high pressure or temperature. DFT can also misrank two forms, as r²SCAN puts rutile above anatase, and hcp Co above bcc.", "r²SCAN can give a metal moments that are too large, or that the real one lacks, and can choose the wrong order.", "r²SCAN's large moments on Cr made several metals' volumes over 5% too large in our tests.", "r²SCAN puts the magnetic metals Cr, Fe and Co too low in energy beside many of their compounds, so this crystal's energy above the hull may be too high."], "caution": "Some of these results are doubtful; see the notes after them.", "values": {"resistivity_300K_microohm_cm": null}, "structure": {"cell": {"a": 5.583, "c": 4.032}, "sites": [["Cr", "2a", 0, 0, 0], ["Cr", "4e", 0.2135, 0.7135, 0.4344], ["Ge", "2c", 0, 0.5, 0.9504], ["N", "2b", 0, 0, 0.5]], "relaxed_in": "r²SCAN", "starting_structure": "a measured one from the Crystallography Open Database"}, "ground_state": {"method": "r²SCAN", "program": "dft", "energy_above_hull_meV_per_atom": 33, "magnetic_order": "antiferromagnetic"}, "notes_on_the_results": {"notes": ["No value is given. The ground state has moments, which a run in PBEsol didn't keep, and this calculation is of the crystal without them.", "The run's numbers follow all the same. They may be far off.", "By the Boltzmann equation, phonons give a perfect crystal 41.5 μΩ cm at 300 K, as the inverse of its mean conductivity. It is 36.7 in the plane of a and b, and 56.3 along c.", "Carriers, in r²SCAN: a plasma energy of 3.81 eV, 0.96 states per eV per atom at the Fermi level, and a root mean square speed of 0.25 × 10⁶ m/s. The plasma energy is a root mean square over directions. It is 4.06 in the plane of a and b, and 3.25 along c. The density of states is averaged over much less than 0.1 eV, and a mean over that range differs from it.", "Scattering: λ = 0.56, and λ_tr = 0.57 with each collision counted by how much it turns the current. Half of λ_tr comes from phonons under 26.3 meV. The lifetime, by Drude's formula, is 8.12 fs.", "In μΩ cm, the resistivity is 1207 λ_tr over the square of the plasma energy in eV, times 0.89 for how fully 300 K excites the phonons, and times 0.98 for the rest: the current favours the states that scatter least, and the bands change within kT of the Fermi level. With only the temperature and the phonons' excitation changed, as in Ziman's formula, it rises by 0.403% per K at 300 K, and falls to 4.03 μΩ cm at 77 K, where that formula errs high. Half of the resistivity at 77 K comes from phonons under 20.6 meV.", "The mean free path, weighted by the current, is 2.44 nm. That is so short that a real crystal's resistivity would begin to saturate, below this value. A square wire 8 nm wide along a, the best of three directions at right angles, would have 47.5 μΩ cm, if its walls scatter every electron diffusely. Wires in other directions may differ: in our two tests on cubic metals, they gave up to 7% more in NiAl, and about twice as much in ReO₃.", "By Drude's formula, the resistivity is scaled from the plasma energy on the Fermi surface's mesh to the converged one. The mean free path isn't scaled, and its change with the mesh isn't given. With an eighth of the points on the mesh for the Fermi surface, the resistivity comes out within 1%, and the wire's differs by under 1%. The full mesh's density of states is within 3% of the converged one. The phonons' own mesh wasn't refined. The phonons were calculated directly at none of the wavevectors that would double the primitive cell, so an instability there could be missed.", "The remaining notes are on the crystal's structure and ground state.", "Its volume ends 8% larger than in the measured structure from which it began, which is beyond the usual error.", "Another structure of this formula, one built by analogy with a form of V₃GeN, in space group Cmcm, lies 17 meV per atom below the crystal."]}, "run_times": {"this_property": ["r²SCAN single point, 2 runs (10 atoms): 7 s (72 k-points) and 31 s (784 k-points) on 4 vCPUs (Intel Xeon).", "r²SCAN relaxation, 2 runs (10 atoms): 21 s (350 k-points, 3 steps) and 34 s (300 k-points, 7 steps) on 4 vCPUs (Intel Xeon).", "r²SCAN DFPT electron–phonon coupling with its ground state, Boltzmann resistivity and Eliashberg equations (10 atoms, 9×9×9 k-mesh, 3×3×3 q-mesh, 20×20×20 fine k- and q-mesh): 20 min on 60 vCPUs (Intel Xeon).", "Together these used 20 vCPU-hours."]}}